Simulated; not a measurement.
{"molecule": "FeCpCl", "what": "How chloro(cyclopentadienyl)iron ionises, takes up an electron and breaks into ions, in the gas", "formula": "C5H5ClFe", "ligands": {"Cp": "cyclopentadienyl"}, "about": "Each species is calculated as one molecule in vacuum, in its lowest form found. Molecules are chosen to fill series, and some have never been made.", "series": ["The ions of MCpCl, in the gas", "The ions of FeCpX, in the gas", "The ions of FeCp₂₋ₙClₙ, in the gas", "The ions of FeCpCl(CO)ₙ, in the gas", "Ions by the loss of Cp from MCpCl, in the gas", "Ions by the loss of Cp from FeCpX, in the gas", "Ions by the loss of Cp from FeCpCl(CO)ₙ, in the gas", "Ions by the loss of Cl from MCpCl, in the gas", "Ions by the loss of X from FeCpX, in the gas", "Ions by the loss of Cl from FeCpCl(CO)ₙ, in the gas"], "method": {"program": "PySCF 2.15.1, with density fitting. Our own code converges most of its orbitals, by direct minimisation, moves the atoms, and does some of its sums in a faster order.", "structures": "Relaxed in ωB97X-D3(BJ) and def2-TZVP (def2-SVP on C and H past 12 atoms), with core potentials beyond Kr, and with diffuse s and p functions for an anion. Differences of its forces gave the harmonic vibrations. Hirshfeld's charges and spins rest on spherical, spin-restricted Hartree–Fock atoms in their ground configurations, with fractional fillings.", "search": "A neutral's shapes, conformers and spins were searched with the learned potential OrbMol-v2, and then with DFT. Each ion was relaxed in its likely spins, first in def2-SVP, from the neutral's structure, from forms that the potential proposed and, with up to 8 atoms, from stretched and bent ones. It's the lowest form that any start reached, even if its bonds changed. Other isomers weren't searched for, and may lie lower.", "energies": "Differences of single points on those structures, with all electrons and scalar relativity (X2C), in x2c-TZVPPall with diffuse s, p and d functions (on H, x2c-TZVPall with a diffuse s). Each electronic state is the lowest found in ωB97X-D3(BJ), and the other methods start from it. Open shells are unrestricted, and so is a singlet where that was found to lower it. The main method is ωB97M-V, whose VV10 term is added after convergence, and B2GP-PLYP is a double hybrid. Each species has the spin that is lowest in ωB97M-V, unless all three other functionals put another lower. PBE0, and r²SCAN more so, tend to spread a hole or an extra electron too widely, which makes such ions too stable. An anion counts only if it holds its electron, in ωB97M-V and at its own structure, since the energy of one that doesn't depends on the basis.", "CCSD(T)": "On BHandHLYP's determinant of the same state, in x2c-QZVPPall with diffuse s to f functions (on H, x2c-TZVPPall with diffuse s and p). The empty orbitals are cut to the natural ones with fillings over about 10⁻⁴, and MP2 adds the rest. The valence is correlated, with the outer core of groups 1 to 12 and the filled d shell of groups 13 and 14. It isn't extrapolated to a complete basis.", "shared_terms": "Every method's value includes the same spin–orbit shift, from two-component X2C with Boettger's screening, in a split-valence basis, with 30% exact and 70% non-collinear Slater exchange, whose spin part is scaled where a transition metal's spin would otherwise change. In tests that scaling itself lowered a state by up to 0.14 eV (2% of an ionisation energy), and which states had it isn't recorded. The shift can also miss much of a degenerate level's lowering, which matters most in small radicals of heavy metals. Adiabatic values and thresholds are for 0 K, with the same unscaled zero-point energies. Vertical ones have none. An affinity is positive where the anion lies below the neutral.", "neutrals_whose_search_was_refined_in_PBE0-D3(BJ)_in_dft": ["FeCl", "Cp", "FeCp"]}, "checks_against_measurements": ["On 24 measured vertical ionisation energies of transition metals' compounds (d⁰ and d¹⁰ halides and oxides, metallocenes and two carbonyls), ωB97M-V is off by a mean of 0.22 eV (2.3%), which passes the limit of 5% that was set beforehand, as do its trends. It had no case like this one, so this counts as unchecked.", "On 23 measured adiabatic ionisation energies of transition metals' compounds (small oxides, carbonyls, Cp compounds and three monofluorides), ωB97M-V is off by a mean of 0.22 eV (2.9%), which passes the limit of 5% that was set beforehand, as do its trends. It had no case like this one, so this counts as unchecked.", "On 36 measured adiabatic electron affinities of transition metals' compounds (mostly oxides and carbonyls, with only two halides), ωB97M-V is off by a mean of 0.20 eV (9.8%), which passes the limit of 12% that was set beforehand, as do its trends. It had no case like this one, so this counts as unchecked.", "On 14 measured vertical detachment energies (two thirds of them of metal halides' closed-shell anions), ωB97M-V is off by a mean of 0.13 eV (2.7%), but that is too few to judge. It gave no value for 1 more. Its mean signed error is -2.0%, and its largest is 0.22 eV. Its differences between related molecules are 17% off, and 5 of the 5 that are clearly not zero have the right sign. The other methods' mean errors are PBE0-D3(BJ) 11.1% on 14, r²SCAN-D4 15.0% on 14, B2GP-PLYP-D3(BJ) 5.4% on 14, CCSD(T) 1.2% on 14.", "On 16 measured thresholds of dissociative ionisation (of halomethanes, three hydrides and three carbonyls), ωB97M-V is off by a mean of 0.25 eV (2.1%), which passes the limit of 3% that was set beforehand, as do its trends. It had no case like this one, so this counts as unchecked.", "Vertical affinities and the other thresholds have no check of their own."], "check_of_the_search": "120 of these molecules, of up to 25 atoms, were drawn at random and calculated again from other starts, with twice the search. Of 63 main-group ones, 59 kept their ionisation energies and adiabatic affinity within 0.05 eV (about 0.5% of an ionisation energy), and in 1 a value changed by over 0.2 eV or only one search found the ion. Of 57 with a transition metal, 54 kept their ionisation energies and adiabatic affinity within 0.05 eV (about 0.5% of an ionisation energy), and in none a value changed by over 0.2 eV or only one search found the ion.", "check_in_a_second_code": "Psi4 1.11 repeated ωB97M-V's single points for 56 small molecules drawn at random, from its own first guess and with no search for the electronic state. Of 99 adiabatic ionisation energies and affinities, 88 agree within 0.02 eV (about 0.2% of an ionisation energy, or 1% of an affinity), and 9 differ by over 0.1 eV. In 8 of those Psi4's total energies are the higher, as they would be if it stopped in a higher state. The median difference is 0.3 meV. ", "doubts": ["Some of these results are doubtful; see the notes after them."], "ionisation": {"vertical_ionisation_energy": {"eV": {"ωB97M-V": 8.64, "PBE0-D3(BJ)": 8.37, "r²SCAN-D4": 8.16, "B2GP-PLYP-D3(BJ)": 8.44, "CCSD(T)": 8.42}, "agreement": "They agree on its sign, and span 0.48 eV (6% of ωB97M-V's).", "of_which_eV": {"spin–orbit": 0.0}}, "adiabatic_ionisation_energy": {"eV": {"ωB97M-V": 8.43, "PBE0-D3(BJ)": 8.32, "r²SCAN-D4": 8.03, "B2GP-PLYP-D3(BJ)": 8.57, "CCSD(T)": 8.45}, "agreement": "They agree on its sign, and span 0.54 eV (6% of ωB97M-V's).", "of_which_eV": {"zero-point": -0.04, "spin–orbit": 0.0}}, "the_ion's_relaxation_from_the_neutral's_structure_in_ωB97M-V_eV": -0.17, "the_orbital_that_is_emptied_in_ωB97M-V": {"percent_on": {"Fe 3d": 97}, "rms_radius_Å": 0.9, "without_that_electron_it_is_a": "sextet"}}, "attachment": {"vertical_electron_affinity": {"eV": {"ωB97M-V": 1.19, "PBE0-D3(BJ)": 0.99, "r²SCAN-D4": 1.19, "B2GP-PLYP-D3(BJ)": 1.27, "CCSD(T)": 1.13}, "agreement": "They agree on its sign, and span 0.28 eV (24% of ωB97M-V's).", "of_which_eV": {"spin–orbit": 0.0}}, "adiabatic_electron_affinity": {"eV": {"ωB97M-V": 1.27, "PBE0-D3(BJ)": 1.05, "r²SCAN-D4": 1.23, "B2GP-PLYP-D3(BJ)": 1.29, "CCSD(T)": 1.16}, "agreement": "They agree on its sign, and span 0.24 eV (19% of ωB97M-V's).", "of_which_eV": {"zero-point": 0.05, "spin–orbit": 0.0}}, "anion's_vertical_detachment_energy": {"eV": {"ωB97M-V": 1.28, "PBE0-D3(BJ)": 1.07, "r²SCAN-D4": 1.28, "B2GP-PLYP-D3(BJ)": 1.3, "CCSD(T)": 1.2}, "agreement": "They agree on its sign, and span 0.23 eV (18% of ωB97M-V's).", "of_which_eV": {"spin–orbit": 0.0}}, "the_ion's_relaxation_from_the_neutral's_structure_in_ωB97M-V_eV": -0.03, "the_extra_electron's_orbital_in_the_relaxed_anion_in_ωB97M-V": {"percent_on": {"Fe 3d": 73, "Fe 4s": 23}, "rms_radius_Å": 1.3, "without_that_electron_it_is_a": "quintet"}}, "breaking": {"a_threshold_is": "The least energy that an electron has to bring, for two parts at rest in their lowest forms. An ion can appear later than that, since no barrier or rate of breaking is calculated, and attachment happens only at the molecule's resonances, which aren't calculated either. A negative threshold means that the step gives out energy. To break a bond into neutrals or an ion pair, an electron usually has to excite the molecule first, which can take several eV more than the energy given. Only the breaks that are listed were calculated, and another, such as one within a ligand or the loss of H2 or HX, may need less.", "breaks": [{"parts": [{"species": "FeCl", "name": "iron monochloride", "spins": {"FeCl": "sextet", "FeCl⁺": "quintet", "FeCl⁻": "quintet"}, "in_ωB97M-V_eV": {"adiabatic ionisation energy": 7.82, "adiabatic electron affinity": 1.76}}, {"species": "Cp", "name": "cyclopentadienyl radical", "spins": {"Cp": "doublet", "Cp⁺": "triplet", "Cp⁻": "singlet"}, "in_ωB97M-V_eV": {"adiabatic ionisation energy": 8.32, "adiabatic electron affinity": 1.78}}], "thresholds": [{"bond dissociation energy at 0 K": "FeCpCl → FeCl + Cp", "eV": {"ωB97M-V": 3.91, "PBE0-D3(BJ)": 3.72, "r²SCAN-D4": 3.8, "B2GP-PLYP-D3(BJ)": 3.78, "CCSD(T)": 4.02}, "agreement": "They agree on its sign, and span 0.30 eV (8% of ωB97M-V's).", "of_which_eV": {"zero-point": -0.14, "spin–orbit": 0.0}}, {"dissociative ionisation": "e⁻ + FeCpCl → FeCl⁺ + Cp + 2 e⁻", "eV": {"ωB97M-V": 11.73, "PBE0-D3(BJ)": 11.69, "r²SCAN-D4": 11.77, "B2GP-PLYP-D3(BJ)": 11.76, "CCSD(T)": 12.03}, "agreement": "They agree on its sign, and span 0.34 eV (3% of ωB97M-V's).", "of_which_eV": {"zero-point": -0.14, "spin–orbit": 0.0}, "dissociation_energy_of_FeCpCl⁺_into_these_in_ωB97M-V_eV": 3.3}, {"dissociative ionisation": "e⁻ + FeCpCl → FeCl + Cp⁺ + 2 e⁻", "eV": {"ωB97M-V": 12.23, "PBE0-D3(BJ)": 11.97, "r²SCAN-D4": 11.99, "B2GP-PLYP-D3(BJ)": 11.96, "CCSD(T)": 12.42}, "agreement": "They agree on its sign, and span 0.46 eV (4% of ωB97M-V's).", "of_which_eV": {"zero-point": -0.07, "spin–orbit": 0.0}, "dissociation_energy_of_FeCpCl⁺_into_these_in_ωB97M-V_eV": 3.8}, {"dissociative attachment": "e⁻ + FeCpCl → FeCl⁻ + Cp", "eV": {"ωB97M-V": 2.16, "PBE0-D3(BJ)": 2.2, "r²SCAN-D4": 2.13, "B2GP-PLYP-D3(BJ)": 2.28, "CCSD(T)": 2.39}, "agreement": "They agree on its sign, and span 0.26 eV (12% of ωB97M-V's).", "of_which_eV": {"zero-point": -0.15, "spin–orbit": 0.0}, "dissociation_energy_of_FeCpCl⁻_into_these_in_ωB97M-V_eV": 3.42}, {"dissociative attachment": "e⁻ + FeCpCl → FeCl + Cp⁻", "eV": {"ωB97M-V": 2.13, "PBE0-D3(BJ)": 1.99, "r²SCAN-D4": 2.11, "B2GP-PLYP-D3(BJ)": 1.94, "CCSD(T)": 2.21}, "agreement": "They agree on its sign, and span 0.27 eV (13% of ωB97M-V's).", "of_which_eV": {"zero-point": -0.14, "spin–orbit": 0.0}, "dissociation_energy_of_FeCpCl⁻_into_these_in_ωB97M-V_eV": 3.4}, {"ion pair": "e⁻ + FeCpCl → FeCl⁺ + Cp⁻ + e⁻", "eV": {"ωB97M-V": 9.95, "PBE0-D3(BJ)": 9.96, "r²SCAN-D4": 10.08, "B2GP-PLYP-D3(BJ)": 9.93, "CCSD(T)": 10.22}, "agreement": "They agree on its sign, and span 0.29 eV (3% of ωB97M-V's).", "of_which_eV": {"zero-point": -0.14, "spin–orbit": 0.0}}]}, {"parts": [{"species": "FeCp", "name": "(cyclopentadienyl)iron", "spins": {"FeCp": "sextet", "FeCp⁺": "quintet", "FeCp⁻": "quintet"}, "in_ωB97M-V_eV": {"adiabatic ionisation energy": 6.49, "adiabatic electron affinity": 0.87}}, {"species": "Cl", "name": "chlorine atom", "spins": {"Cl": "doublet", "Cl⁺": "triplet", "Cl⁻": "singlet"}, "in_ωB97M-V_eV": {"adiabatic ionisation energy": 12.99, "adiabatic electron affinity": 3.59}}], "thresholds": [{"bond dissociation energy at 0 K": "FeCpCl → FeCp + Cl", "eV": {"ωB97M-V": 4.91, "PBE0-D3(BJ)": 4.73, "r²SCAN-D4": 4.79, "B2GP-PLYP-D3(BJ)": 4.72, "CCSD(T)": 4.75}, "agreement": "They agree on its sign, and span 0.19 eV (4% of ωB97M-V's).", "of_which_eV": {"zero-point": -0.04, "spin–orbit": -0.04}}, {"dissociative ionisation": "e⁻ + FeCpCl → FeCp⁺ + Cl + 2 e⁻", "eV": {"ωB97M-V": 11.4, "PBE0-D3(BJ)": 11.35, "r²SCAN-D4": 11.46, "B2GP-PLYP-D3(BJ)": 11.39, "CCSD(T)": 11.48}, "agreement": "They agree on its sign, and span 0.13 eV (1% of ωB97M-V's).", "of_which_eV": {"zero-point": -0.03, "spin–orbit": -0.04}, "dissociation_energy_of_FeCpCl⁺_into_these_in_ωB97M-V_eV": 2.97}, {"dissociative ionisation": "e⁻ + FeCpCl → FeCp + Cl⁺ + 2 e⁻", "eV": {"ωB97M-V": 17.9, "PBE0-D3(BJ)": 17.7, "r²SCAN-D4": 17.82, "B2GP-PLYP-D3(BJ)": 17.6, "CCSD(T)": 17.66}, "agreement": "They agree on its sign, and span 0.30 eV (2% of ωB97M-V's).", "of_which_eV": {"zero-point": -0.04, "spin–orbit": -0.02}, "dissociation_energy_of_FeCpCl⁺_into_these_in_ωB97M-V_eV": 9.46}, {"dissociative attachment": "e⁻ + FeCpCl → FeCp⁻ + Cl", "eV": {"ωB97M-V": 4.04, "PBE0-D3(BJ)": 4.09, "r²SCAN-D4": 3.97, "B2GP-PLYP-D3(BJ)": 4.07, "CCSD(T)": 3.98}, "agreement": "They agree on its sign, and span 0.12 eV (3% of ωB97M-V's).", "of_which_eV": {"zero-point": -0.09, "spin–orbit": -0.04}, "dissociation_energy_of_FeCpCl⁻_into_these_in_ωB97M-V_eV": 5.31}, {"dissociative attachment": "e⁻ + FeCpCl → FeCp + Cl⁻", "eV": {"ωB97M-V": 1.32, "PBE0-D3(BJ)": 1.21, "r²SCAN-D4": 1.22, "B2GP-PLYP-D3(BJ)": 1.21, "CCSD(T)": 1.23}, "agreement": "They agree on its sign, and span 0.11 eV (8% of ωB97M-V's).", "of_which_eV": {"zero-point": -0.04, "spin–orbit": 0.0}, "dissociation_energy_of_FeCpCl⁻_into_these_in_ωB97M-V_eV": 2.59}, {"ion pair": "e⁻ + FeCpCl → FeCp⁺ + Cl⁻ + e⁻", "eV": {"ωB97M-V": 7.82, "PBE0-D3(BJ)": 7.83, "r²SCAN-D4": 7.89, "B2GP-PLYP-D3(BJ)": 7.88, "CCSD(T)": 7.95}, "agreement": "They agree on its sign, and span 0.13 eV (2% of ωB97M-V's).", "of_which_eV": {"zero-point": -0.03, "spin–orbit": 0.0}}]}], "notes": ["In ωB97M-V the lowest dissociative ionisation here is e⁻ + FeCpCl → FeCp⁺ + Cl + 2 e⁻, at 11.40 eV. It's the lowest in the other methods too.", "In ωB97M-V the lowest dissociative attachment here is e⁻ + FeCpCl → FeCp + Cl⁻, at 1.32 eV. It's the lowest in the other methods too."]}, "structures": [{"species": "FeCpCl", "spin": "quintet", "⟨S²⟩_in_ωB97M-V": 6.01, "spins_relaxed": ["singlet", "triplet", "quintet"], "starts_relaxed": {"by the learned potential": 38, "by DFT": 3}, "in_ωB97X-D3(BJ)": {"parts": [{"part": "Fe", "count": 1, "Hirshfeld_charge_e": 0.4, "Hirshfeld_spin": 3.56}, {"part": "Cp", "count": 1, "distances_Å": {"Fe–C": [2.21, 2.23, 2.249, 2.283, 2.295]}, "Hirshfeld_charge_e": -0.1, "Hirshfeld_spin": 0.29}, {"part": "Cl", "count": 1, "distances_Å": {"Fe–Cl": 2.164}, "Hirshfeld_charge_e": -0.3, "Hirshfeld_spin": 0.15}], "angles_degrees": {"Cl–Fe–Cp": [177]}, "zero_point_energy_eV": 2.307, "atoms_Å": "Fe 0.000 0.000 0.000; C 0.816 0.737 -2.000; C -0.387 0.010 -2.196; C -0.167 -1.327 -1.759; C 1.174 -1.417 -1.293; C 1.777 -0.143 -1.445; H 0.967 1.784 -2.219; H -1.306 0.401 -2.610; H -0.885 -2.134 -1.791; H 1.649 -2.300 -0.891; H 2.787 0.119 -1.161; Cl -0.654 0.545 1.990"}}, {"species": "FeCpCl⁺", "spin": "quartet", "⟨S²⟩_in_ωB97M-V": 4.29, "spins_relaxed": ["doublet", "quartet", "sextet"], "electronic_energies_of_other_low_spins_over_this_one_eV": {"sextet": {"ωB97M-V": 0.1, "PBE0-D3(BJ)": -0.06, "r²SCAN-D4": 0.02, "B2GP-PLYP-D3(BJ)": -0.23}, "doublet": {"ωB97M-V": 0.37, "PBE0-D3(BJ)": 0.53, "r²SCAN-D4": 0.21, "B2GP-PLYP-D3(BJ)": 0.72}}, "starts_relaxed": {"by the learned potential": 54, "by DFT": 6}, "in_ωB97X-D3(BJ)": {"parts": [{"part": "Fe", "count": 1, "Hirshfeld_charge_e": 0.51, "Hirshfeld_spin": 3.26}, {"part": "Cp", "count": 1, "distances_Å": {"Fe–C": [2.207, 2.211, 2.214, 2.295, 2.299]}, "Hirshfeld_charge_e": 0.62, "Hirshfeld_spin": -0.45}, {"part": "Cl", "count": 1, "distances_Å": {"Fe–Cl": 2.08}, "Hirshfeld_charge_e": -0.12, "Hirshfeld_spin": 0.18}], "angles_degrees": {"Cl–Fe–Cp": [178]}, "zero_point_energy_eV": 2.27, "atoms_Å": "Fe 0.000 0.000 0.000; C 0.847 0.775 -1.988; C -0.405 0.027 -2.169; C -0.196 -1.313 -1.768; C 1.130 -1.397 -1.293; C 1.775 -0.086 -1.459; H 0.980 1.825 -2.209; H -1.326 0.442 -2.559; H -0.922 -2.113 -1.796; H 1.609 -2.277 -0.883; H 2.792 0.145 -1.175; Cl -0.673 0.506 1.902"}}, {"species": "FeCpCl⁻", "spin": "quartet", "⟨S²⟩_in_ωB97M-V": 3.81, "spins_relaxed": ["doublet", "quartet", "sextet"], "starts_relaxed": {"by the learned potential": 54, "by DFT": 6}, "in_ωB97X-D3(BJ)": {"parts": [{"part": "Fe", "count": 1, "Hirshfeld_charge_e": -0.01, "Hirshfeld_spin": 2.84}, {"part": "Cp", "count": 1, "distances_Å": {"Fe–C": [2.22, 2.254, 2.305, 2.362, 2.394]}, "Hirshfeld_charge_e": -0.52, "Hirshfeld_spin": 0.09}, {"part": "Cl", "count": 1, "distances_Å": {"Fe–Cl": 2.229}, "Hirshfeld_charge_e": -0.47, "Hirshfeld_spin": 0.07}], "angles_degrees": {"Cl–Fe–Cp": [175]}, "zero_point_energy_eV": 2.258, "atoms_Å": "Fe 0.000 0.000 0.000; C 0.856 0.773 -2.097; C -0.352 0.059 -2.277; C -0.151 -1.271 -1.814; C 1.189 -1.367 -1.341; C 1.804 -0.101 -1.521; H 1.013 1.820 -2.321; H -1.266 0.454 -2.700; H -0.870 -2.077 -1.861; H 1.666 -2.255 -0.950; H 2.815 0.159 -1.238; Cl -0.678 0.591 2.039"}}], "notes_on_the_results": {"doubts": ["The methods disagree on the spin of FeCpCl⁺: the sextet is lower in PBE0-D3(BJ) and B2GP-PLYP-D3(BJ), by up to 0.23 eV. The relaxed FeCpCl⁺ is taken as the quartet in every method.", "The methods disagree on the spin of FeCpCl⁺: in CCSD(T) the sextet, at the neutral's structure, is 0.07 eV below the relaxed quartet that is given, in electronic energy.", "In ωB97M-V, FeCpCl⁺ is a mixture of spins (⟨S²⟩ is 4.29, against 3.75 for a pure quartet), and no energy is corrected for that.", "The methods disagree on the spin of FeCl: the quartet is lower in ωB97M-V, by up to 0.14 eV. The relaxed FeCl is taken as the sextet in every method.", "The quartet of FeCp lies too close to its sextet to be sure of its spin.", "In B2GP-PLYP-D3(BJ) the adiabatic ionisation energy is above the vertical one, by up to 0.17 eV in electronic energy, which a method's own lowest structures and states couldn't give. These are single points on ωB97X-D3(BJ)'s, so at least one of the two values is poor there."]}, "run_times": ["search over shapes, conformers and spins, with the learned potential OrbMol-v2 (12 atoms): 34 s on 4 vCPUs (AMD EPYC).", "ωB97X-D3(BJ) relaxations of a neutral species, with its vibrations, and its single points in four functionals and with spin–orbit coupling, and its ions at that structure, its Hartree–Fock orbitals and its dipole in small fields, in PySCF, 2 runs (11 to 12 atoms): 1,977 to 3,038 s each on 8 vCPUs (AMD EPYC, Intel Xeon).", "CCSD(T) in a quadruple-zeta basis, in PySCF, 6 runs (12 atoms): 3,054 to 8,785 s each on 32 vCPUs (AMD EPYC, Intel Xeon).", "search over the ions' shapes, conformers and spins, with the learned potential OrbMol-v2, 3 runs (10 to 12 atoms): 28 to 79 s each on 4 vCPUs (AMD EPYC).", "ωB97X-D3(BJ) relaxations of a cation, with its vibrations, and its single points in four functionals and with spin–orbit coupling, in PySCF, 2 runs (11 to 12 atoms): 1,754 to 3,476 s each on 8 vCPUs (AMD EPYC).", "ωB97X-D3(BJ) relaxations of an anion, with its vibrations, and its single points in four functionals and with spin–orbit coupling, in PySCF, 2 runs (11 to 12 atoms): 2,266 to 2,781 s each on 8 vCPUs (AMD EPYC).", "ωB97X-D3(BJ) relaxations of a neutral species, with its vibrations, and its single points in four functionals and with spin–orbit coupling, and its ions at that structure, its Hartree–Fock orbitals and its dipole in small fields, in PySCF, 3 runs (1 to 10 atoms): 20 to 519 s each on 4 vCPUs (AMD EPYC).", "CCSD(T) in a quadruple-zeta basis, in PySCF, 6 runs (2 to 10 atoms): 50 to 487 s each on 8 vCPUs (AMD EPYC, Intel Xeon).", "ωB97X-D3(BJ) relaxations of a cation, with its vibrations, and its single points in four functionals and with spin–orbit coupling, in PySCF, 3 runs (1 to 10 atoms): 14 to 537 s each on 4 vCPUs (AMD EPYC).", "ωB97X-D3(BJ) relaxations of an anion, with its vibrations, and its single points in four functionals and with spin–orbit coupling, in PySCF, 3 runs (1 to 10 atoms): 13 to 441 s each on 4 vCPUs (AMD EPYC).", "CCSD(T) in a quadruple-zeta basis, in PySCF, 6 runs (11 atoms): 1,417 to 2,876 s each on 16 vCPUs (AMD EPYC, Intel Xeon).", "CCSD(T) in a quadruple-zeta basis, in PySCF, 3 runs (1 atoms): 6 to 10 s each on 4 vCPUs (AMD EPYC)."]}